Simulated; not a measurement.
{"formula": "Ca4Ni3CoSi8O24", "space_group": "P2", "property": "orbital make-up of the electronic states", "method": {"name": "r²SCAN+U (U = 2.4 eV on Ni and 2.3 eV on Co), with Löwdin's projections of the states", "program": "our DFT code", "known_error": "In our tests on eleven compounds of Cr to Ni, VASP's U, which acts on other orbitals than our DFT code's, gave the d states 1 to 9 points more of the valence edge, in one made the lowest empty state another band's, and moved the d states' centre up by up to 0.4 eV and the anion's p down by up to 0.6 in the five where those were compared, while another choice of orbitals often changes a share by 10 to 60% of itself."}, "notes": ["Our DFT code projects the states on free atoms' orbitals, made orthogonal by Löwdin's method, and our own script averages over energy, so counts and shares are approximate.", "A shell's centre is the mean energy of the middle 80% of its filled states, over all its element's atoms, and its marks are the means around their 10% and 90% points. Its count includes its share of the bonds, so a formally empty shell has one too.", "What a shell has below the lowest energy that is counted, as in the 2s bands of N, O and F, is left out, so its count can be short.", "Energies are from the valence-band top, and states are counted down to −12 eV. A shell may have gaps between its marks, so its centre is a mean and needn't be a level. Weight in a distant band can pull a mark far out, and the centre too.", "The U lowers the filled states of the shell that it acts on and raises the empty ones, so these figures depend on its size.", "The shares of the highest filled and the lowest empty state are means over any states that are degenerate with them. Those within 0.3 eV can differ, since a flatter band nearby can outweigh that state.", "The rest of the states lies in shells that aren't named, such as most elements' outer s, or in no orbital, as between the atoms. Most metals' empty p shells aren't projected on, so their neighbours' counts and shares take in part of that weight.", "The empty d shell of Ca is projected on for the shares, and not for the counts.", "The d shell of Ca is wide enough to take in part of the neighbours' states, so its weight in the filled states can be too high.", "The remaining notes are on the crystal's structure and ground state.", "In our tests on oxides, the gap in r²SCAN with a U missed measured ones by 0.5 eV on average, and was about as often too wide as too narrow.", "r²SCAN+U can choose the wrong magnetic order, or give one to a crystal that really has none."], "caution": "The crystal's structure or ground state is in some doubt; see the notes after the results.", "values": {"filled_shells": {"Ni 3d": {"electrons_per_atom": 8.2, "centre_eV": -2.58, "lower_mark_eV": -5.4, "upper_mark_eV": -1.0}, "Co 3d": {"electrons_per_atom": 7.2, "centre_eV": -2.12, "lower_mark_eV": -5.1, "upper_mark_eV": -0.1}, "Si 3p": {"electrons_per_atom": 0.9, "centre_eV": -5.49, "lower_mark_eV": -8.0, "upper_mark_eV": -2.4}, "O 2p": {"electrons_per_atom": 5.2, "centre_eV": -3.72, "lower_mark_eV": -6.9, "upper_mark_eV": -1.4}}, "shares_within_0.3_eV_of_the_valence_band_top_percent": {"Co 3d": 80, "O 2p": 17, "Ni 3d": 1, "Si 3p": 1, "the rest": 1}, "shares_within_0.3_eV_of_the_conduction_band_bottom_percent": {"Co 3d": 93, "O 2p": 2, "Ni 3d": 2, "Ca 3d": 1, "the rest": 2}, "shares_of_the_highest_filled_state_percent": {"Co 3d": 76, "O 2p": 20, "Ni 3d": 2, "the rest": 1}, "shares_of_the_lowest_empty_state_percent": {"Co 3d": 92, "Ni 3d": 3, "O 2p": 3, "Ca 3d": 1, "the rest": 2}, "other_spins_edge_below_the_valence_band_top_eV": 0.38, "other_spins_edge_above_the_conduction_band_bottom_eV": 0.32, "top_and_bottom_have_opposite_spins": false}, "structure": {"cell": {"a": 5.24, "b": 8.91, "c": 9.759, "beta": 105.36}, "sites": [["Ca", "1a", 0, 0, 0], ["Ca", "1b", 0, 0.9042, 0.5], ["Ca", "1c", 0.5, 0.4053, 0], ["Ca", "1d", 0.5, 0.5013, 0.5], ["Ni", "1a", 0, 0.6118, 0], ["Ni", "1b", 0, 0.2947, 0.5], ["Ni", "1c", 0.5, 0.7935, 0], ["Co", "1d", 0.5, 0.1123, 0.5], ["Si", "2e", 0.1915, 0.2967, 0.212], ["Si", "2e", 0.1911, 0.6091, 0.7131], ["Si", "2e", 0.3072, 0.1101, 0.7879], ["Si", "2e", 0.3088, 0.7946, 0.2864], ["O", "2e", 0.1071, 0.2217, 0.8525], ["O", "2e", 0.1089, 0.6827, 0.3509], ["O", "2e", 0.21, 0.454, 0.1385], ["O", "2e", 0.2107, 0.4518, 0.6396], ["O", "2e", 0.2186, 0.1161, 0.6174], ["O", "2e", 0.2232, 0.789, 0.1157], ["O", "2e", 0.2756, 0.292, 0.3827], ["O", "2e", 0.2768, 0.6157, 0.8838], ["O", "2e", 0.2902, 0.9519, 0.3597], ["O", "2e", 0.2905, 0.9523, 0.8613], ["O", "2e", 0.3935, 0.1848, 0.1491], ["O", "2e", 0.3912, 0.7213, 0.6491]], "relaxed_in": "r²SCAN+U (U = 2.4 eV on Ni and 2.3 eV on Co)", "starting_structure": "a calculated one from the Materials Project"}, "ground_state": {"method": "r²SCAN+U", "program": "our DFT code", "energy_above_hull_meV_per_atom": 0, "magnetic_order": "ferrimagnetic"}, "notes_on_the_results": {"notes": ["The remaining notes are on the crystal's structure and ground state.", "The electrons with a U may settle in several states, and this is the lowest that a search found in this cell."]}, "run_times": {"this_property": ["Our DFT code, r²SCAN+U single point with density of states, 2 runs (40 atoms, 45 k-points, 462-point k-mesh for the density of states, spin-polarised): 11 to 12 min each on 16 vCPUs (AMD EPYC).", "Of these, the runs added for the analysis of the shells (methods run: r²SCAN+U) used 2.9 vCPU-hours.", "Of these, the runs added for the analysis of the band edges (methods run: r²SCAN+U) used 3.1 vCPU-hours.", "A calculation may also rest on runs that weren't added for it."]}}